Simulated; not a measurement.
{"formula": "Li6MgPb2", "space_group": "P-3m1", "property": "relaxed structure and formation energy", "method": {"name": "r²SCAN", "program": "our DFT code", "known_error": "On alloys and other crystals with few anions or none in our tests, it missed measured formation enthalpies by 0.05 eV per atom and volumes by 1.5% on average. Its competing phases and elements may have used any of our builds. Put on one zero, their energies agreed within 0.13 meV per atom in nine of ten, but about one magnetic run in fifty ended in another state."}, "notes": ["A learned potential took the relaxation's first steps, and DFT finished it. No distortion of lower symmetry was looked for, except any that an order of spins or orbitals brings, so the crystal may be unstable against one.", "The values with spin–orbit coupling rest on a further run, with no atom moved. All the others leave it out. In our tests on six compounds, our DFT code and VASP differed by 0.01 eV per atom on average in the coupling's effect on the formation energy.", "The hull is built from a list of measured and predicted phases of these elements, in the same method. Most of those were relaxed by a learned potential and then loosely by DFT, which in a few left the potential's cell as it was.", "Without spin–orbit coupling, which lowers free atoms of Tl, Pb, Bi and Po, the cohesive energy is too high.", "The states at the Fermi level are averaged over about 0.1 eV.", "A label such as Li1 counts that element's sites, in the structure's order.", "The formation energy is relative to bcc Li, hcp Mg and fcc Pb."], "values": {"formation_energy_eV_per_atom": -0.336, "energy_above_hull_meV_per_atom": 24, "cohesive_energy_eV_per_atom": 2.2, "band_gap_eV": 0.0, "states_at_fermi_level_per_eV_per_atom": 0.18, "unenhanced_sommerfeld_coefficient_mJ_per_K2_per_mol_of_atoms": 0.42, "density_g_per_cm3": 4.73, "volume_Å3_per_atom": 18.74, "magnetic_order": "none", "formation_energy_with_spin_orbit_eV_per_atom": -0.349, "band_gap_with_spin_orbit_eV": 0.0, "states_at_fermi_level_with_spin_orbit_per_eV_per_atom": 0.21, "dimensions_of_bonding": 3, "is_polar": false, "nearest_neighbours_Å": {"Li–Li": 2.74, "Li–Mg": 2.79, "Li–Pb": 2.86}, "neighbours": {"Li1": "1 Mg at 2.79 Å, 3 Pb at 2.86 Å and 7 Li (3 at 2.89, 1 at 2.99 and 3 at 3.32 Å)", "Li2": "7 Li (1 at 2.74, 3 at 3.32 and 3 at 3.33 Å), 3 Mg at 2.91 Å and 4 Pb (1 at 2.94 and 3 at 2.95 Å)", "Li3": "7 Li (1 at 2.74, 3 at 2.89 and 3 at 3.01 Å) and 4 Pb (1 at 2.89 and 3 at 3.22 Å)", "Mg": "8 Li (2 at 2.79 and 6 at 2.91 Å) and 6 Pb at 3.40 Å", "Pb": "11 Li at 2.86 to 3.22 Å and 3 Mg at 3.40 Å"}, "lowest_mixture_of_other_formulas": [{"formula": "Li7Pb2", "space_group": "P-3m1", "share_of_atoms": 0.667, "formation_energy_eV_per_atom": -0.381, "structure_is_from": "the Materials Project"}, {"formula": "Li2MgPb", "space_group": "P-43m", "share_of_atoms": 0.296, "formation_energy_eV_per_atom": -0.344, "structure_is_by_analogy": true}, {"formula": "Mg", "share_of_atoms": 0.037}], "energy_above_that_mixture_meV_per_atom": 20}, "structure": {"cell": {"a": 4.766, "c": 8.576}, "sites": [["Li", "2c", 0, 0, 0.3258], ["Li", "2d", "1/3", "2/3", 0.1096], ["Li", "2d", "1/3", "2/3", 0.4295], ["Mg", "1a", 0, 0, 0], ["Pb", "2d", "1/3", "2/3", 0.7665]], "relaxed_in": "r²SCAN", "before_relaxation": {"source": "a calculated one from the Alexandria database", "space_group": "P-3m1", "cell": {"a": 4.779, "c": 8.663}, "sites": [["Li", "2c", 0, 0, 0.3281], ["Li", "2d", "1/3", "2/3", 0.1094], ["Li", "2d", "1/3", "2/3", 0.4307], ["Mg", "1a", 0, 0, 0], ["Pb", "2d", "1/3", "2/3", 0.7658]]}}, "notes_on_the_results": {"notes": ["The crystal lies 24 meV per atom above another structure of this formula, one from our own calculations in space group P3m1. That structure has a formation energy of −0.359 eV per atom and 19.1 Å³ per atom, and is listed with 9 atoms in its primitive cell. On its own mesh of k-points, that structure's gap is zero in r²SCAN.", "The Li₂MgPb in the mixture lies 35 meV per atom below a measured form, which is in space group Fm-3m (COD 1522014).", "The relaxed crystal is itself among the listed phases, one from Alexandria.", "The relaxation ended with a net 0.10 μB in its cell of 9 atoms, which counts as only a trace, so the final run had no spin.", "Its electrons could fill whole bands, but these overlap the next by at least 1.36 eV."]}, "run_times": {"relaxation_and_ground_state": ["The learned potential PET-MAD, first guess at the structure, which DFT may not use (9 atoms): 27 s on 4 vCPUs (AMD EPYC).", "Our DFT code, r²SCAN single point, 4 runs (9 atoms): from 5 s (243 k-points, light settings) to 13 s (243 k-points, spin-polarised, light settings) on 4 vCPUs (Intel Xeon), summing to 30 s.", "Our DFT code, r²SCAN relaxation, 2 runs (9 atoms, 288 k-points, spin-polarised, 5 steps): 38 to 78 s each on 4 vCPUs.", "Our DFT code, r²SCAN single point with band energies (9 atoms, 320 k-points, bands at 161 k-points): 12 s on 4 vCPUs (Intel Xeon 6975P-C).", "Our DFT code, r²SCAN single point with density of states (9 atoms, 144 k-points, 1,152-point k-mesh for the density of states): 7 s on 4 vCPUs (Intel Xeon 6975P-C).", "Our DFT code, r²SCAN+SOC single point with density of states (9 atoms, 144 k-points, 1,152-point k-mesh for the density of states): 57 s on 4 vCPUs (Intel Xeon Platinum 8259CL).", "Together these used 17 vCPU-minutes."]}}